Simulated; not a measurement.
{"formula": "ZnIn2S4", "space_group": "P-3m1", "property": "dielectric response", "method": {"name": "r²SCAN perturbation theory for the field, and r²SCAN+rVV10 finite displacements for the vibrations, at 0 K", "program": "dft", "known_error": "In our tests against measurements, in r²SCAN, electronic permittivities of main-group and closed-shell compounds were typically 4% too high (65 crystals), and static ones under 20 were 4% off (85, mostly measured at room temperature)."}, "notes": ["In our tests on crystals that have gaps under 1.5 eV and no Pb or Bi, the electronic permittivity was up to 40% off.", "The indices and the reflectance, at normal incidence, hold well below the gap and above the vibrations, and the polarisability is by Clausius and Mossotti's relation. A single permittivity is a mean over directions, and the single index and the reflectance follow from the mean electronic permittivity. The principal indices are listed lowest first, and the birefringence is their spread.", "Tensors have x along a and y in the plane of a and b, and a Born tensor is that of the atom at its site's listed position, with a row for each direction of the field. An element's sites are numbered in the structure's order.", "The listed frequencies are harmonic, at Γ and transverse, with each degenerate set given once. Stability away from Γ wasn't calculated."], "caution": "Some of these results are doubtful; see the notes after them.", "values": {"static_permittivity": 10.5, "electronic_permittivity": 6.11, "ionic_permittivity": 4.42, "refractive_index": 2.47, "principal_refractive_indices": [2.436, 2.488, 2.488], "birefringence": 0.053, "reflectance_below_the_gap": 0.18, "electronic_polarisability_Å3_per_formula_unit": 24.3, "static_permittivity_tensor": [[11.7, 0, 0], [0, 11.7, 0], [0, 0, 8.09]], "electronic_permittivity_tensor": [[6.19, 0, 0], [0, 6.19, 0], [0, 0, 5.93]], "born_charges_e": [{"site": "Zn", "mean": 1.97, "tensor": [[2.07, 0, 0], [0, 2.07, 0], [0, 0, 1.78]]}, {"site": "In1", "mean": 3.19, "tensor": [[3.85, 0, 0], [0, 3.85, 0], [0, 0, 1.86]]}, {"site": "In2", "mean": 2.6, "tensor": [[2.81, 0, 0], [0, 2.81, 0], [0, 0, 2.18]]}, {"site": "S1", "mean": -1.9, "tensor": [[-2.41, 0, 0], [0, -2.41, 0], [0, 0, -0.86]]}, {"site": "S2", "mean": -2.03, "tensor": [[-2.42, 0, 0], [0, -2.42, 0], [0, 0, -1.24]]}, {"site": "S3", "mean": -1.82, "tensor": [[-1.78, 0, 0], [0, -1.78, 0], [0, 0, -1.91]]}, {"site": "S4", "mean": -2.01, "tensor": [[-2.11, 0, 0], [0, -2.11, 0], [0, 0, -1.81]]}], "infrared_active_frequencies_cm-1": [17, 27, 40, 125, 132, 215, 246, 259, 271, 283, 315, 388], "permittivity_that_each_adds": [0.07, 0.0, 0.01, 0.05, 1.46, 0.53, 1.16, 0.61, 0.02, 0.02, 0.39, 0.08], "other_optical_frequencies_cm-1": [17, 28, 32, 77, 97, 129, 132, 229, 246, 261, 279, 285, 325, 397], "highest_polar_longitudinal_frequency_cm-1": 397}, "measured": ["Measured on ZnIn2S4 (phase not stated): electronic permittivity 6 (in the basal plane, 300 K, uniaxial (non-spinel) modification, infrared).", "Measured on ZnIn2S4 (layered): electronic permittivity 6 (in the basal plane, 300 K, infrared).", "Measured on ZnIn2S4 (R3m): refractive index 2.5 (single crystal, at 480 nm, interference fringes at 10 micrometre wavelength)."], "structure": {"cell": {"a": 3.883, "c": 24.776}, "sites": [["Zn", "2d", "1/3", "2/3", 0.0421], ["In", "2c", 0, 0, 0.2316], ["In", "2d", "1/3", "2/3", 0.6068], ["S", "2d", "1/3", "2/3", 0.1835], ["S", "2d", "1/3", "2/3", 0.4388], ["S", "2d", "1/3", "2/3", 0.703], ["S", "2d", "1/3", "2/3", 0.9384]], "relaxed_in": "r²SCAN+rVV10", "starting_structure": "a calculated one from the Materials Project"}, "ground_state": {"method": "r²SCAN+rVV10", "program": "dft", "energy_above_hull_meV_per_atom": 83, "magnetic_order": "none"}, "notes_on_the_results": {"notes": ["The least direct gap is only 0.52 eV in r²SCAN, whose gaps are usually too narrow, so the electronic permittivity and the figures that follow from it may be too large. In our tests r²SCAN's ε∞ was 7% above measurement in GaAs, but 29% in Cu₂O, whose band edge has d states.", "Of the 4.42 that the ions add to the mean permittivity, 1.46 comes from the vibration at 132 cm⁻¹ (kinetic energy 90% S and 10% In), 1.16 from that at 246 cm⁻¹ (79% S and 21% In) and 0.61 from that at 259 cm⁻¹ (80% S and 20% In). The polar vibrations' mean frequency, weighted by what each adds and taken over inverse squares, is 181 cm⁻¹. That leaves out those under 125 cm⁻¹, which together add only 0.08.", "The lowest optical vibration's kinetic energy is 48% In, 27% Zn and 25% S, and the highest one's 84% S and 16% In.", "The lowest frequency is too near zero to tell whether the crystal would distort, since for such a vibration a real one under 20 cm⁻¹ can't be told from an imaginary one.", "The structure's symmetry forbids piezoelectricity.", "The remaining notes are on the crystal's structure and ground state.", "The crystal's relaxation moved far from the starting structure.", "The crystal lies 83 meV per atom above another structure of this formula, one from the Materials Project in space group Fd-3m.", "At its size, the gap in r²SCAN+rVV10 is typically 20 to 40% too narrow, by our tests, and can be under half the real one."]}, "run_times": {"this_property": ["r²SCAN+rVV10 finite-difference Γ-point phonons with their ground state (14 atoms, 144 k-points): 1.9 min on 16 vCPUs (AMD EPYC).", "r²SCAN DFPT permittivity and Born charges with their ground state (14 atoms, 144 k-points, 441-point k-mesh for the density and further k-points of its own for the field's response): 1.9 min on 16 vCPUs (AMD EPYC).", "Together these used 59 vCPU-minutes."]}}